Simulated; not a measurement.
{"formula": "Na5Eu4Si4O16F", "space_group": "I-4", "property": "band gap and magnetic moments under pressure", "method": {"name": "r²SCAN, from cells of slightly less and more volume with the shape and atoms relaxed, at 0 K", "program": "dft", "known_error": "In our tests of r²SCAN on nine mostly stiff crystals without moments, the gap's dE/d ln V was on average 1.0 eV from the measured one and its dE/dP 7 meV per GPa, though a soft crystal's error per GPa can be many times that, and those tests say nothing of a magnet's slopes."}, "notes": ["The remaining notes are on the crystal's structure and ground state.", "r²SCAN puts Eu's filled 4f levels too high, which narrows the gap of a compound of divalent Eu or closes it, and its volume can be 5% too small. It also binds trivalent Eu too weakly, by about 0.6 eV for each Eu atom beyond its usual error, in our test against measurement.", "Beside the open 4f shell of trivalent Ce, Eu or Yb, the gap in r²SCAN usually opens at the 4f levels, and was 4 to 8 times too narrow in our tests on five oxides.", "r²SCAN can choose the wrong magnetic order, or give one to a crystal that really has none."], "caution": "Some of these results are doubtful; see the notes after them.", "values": {"gap_slope_with_pressure_meV_per_GPa": 13.4, "gap_slope_with_log_volume_eV": -1.39, "least_direct_gap_slope_with_log_volume_eV": null, "log_moment_slope_with_log_volume": 0.17, "hydrostatic_bulk_modulus_GPa": 104}, "structure": {"cell": {"a": 11.755, "c": 5.463}, "sites": [["Na", "2a", 0, 0, 0], ["Na", "8g", 0.0883, 0.3932, 0.4879], ["Eu", "8g", 0.1166, 0.817, 0.4741], ["Si", "8g", 0.1019, 0.2483, 0.9887], ["O", "8g", 0.0325, 0.2083, 0.7458], ["O", "8g", 0.0491, 0.1889, 0.2312], ["O", "8g", 0.1066, 0.3863, 0.0168], ["O", "8g", 0.2045, 0.7677, 0.0659], ["F", "2b", 0, 0, 0.5]], "relaxed_in": "r²SCAN", "starting_structure": "a calculated one from the Materials Project"}, "ground_state": {"method": "r²SCAN", "program": "dft", "energy_above_hull_meV_per_atom": 0, "band_gap_eV": 0.63, "magnetic_order": "ferromagnetic", "kind_of_order_is_decided_in_this_method": false}, "notes_on_the_results": {"notes": ["With 2% less and more volume (steps of 0.02 in ln V), and the shape and atoms relaxed, in the same magnetic order, the pressure changes by +2.18 and −1.97 GPa, which is a bulk modulus of 104 GPa. Each 1% of volume changes a by 0.36% and c by 0.27%.", "The r²SCAN gap changes by +27 meV when squeezed and by −29 meV when stretched, so dE/d ln V is −1.39 eV and dE/dP is 13.4 meV per GPa.", "The least direct gap changes by +10 meV when squeezed and by −20 meV when stretched. Those make no single slope. The squeezed side alone gives a dE/d ln V of −0.51 eV and the stretched side −1.01, and neither counts as a result.", "The integral of the spin density's size, which is 0.84 μB per atom, changes by −0.33% when squeezed and by +0.36% when stretched, so d ln m/d ln V is 0.17. The net moment doesn't change.", "The remaining notes are on the crystal's structure and ground state.", "Its Eu has a moment of about 6 μB, which marks it as trivalent, or nearly so. The real trivalent ion has no moment in its ground state, since its orbital moment, which is left out here, cancels its spin. r²SCAN also puts its one empty majority-spin 4f level at or just above the Fermi level, which closes any real gap or makes it far too narrow.", "The magnetic order is undecided, since the lowest states are too close to rank with confidence.", "The gap depends on the order: in r²SCAN and on the same k-points, another state, with opposed spins and no net moment, has a gap that is 0.09 eV wider."]}, "run_times": {"this_property": ["r²SCAN relaxation in a fixed cell, 5 runs (30 atoms, 160 k-points, spin-polarised): from 69 s (2 steps) to 2.5 min (5 steps) on 16 vCPUs (AMD EPYC), summing to 9.0 min.", "r²SCAN single point with band energies, 3 runs (30 atoms, 160 k-points, bands at 20 k-points, spin-polarised): 46 to 49 s each on 16 vCPUs (AMD EPYC), summing to 2.4 min.", "Together these used 3.0 vCPU-hours."]}}